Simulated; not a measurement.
{"series": "Dopants on 6.25% of the Zn sites of MgZnO₂ (1.3×10²¹ cm⁻³)", "what_changes": "the dopant", "about": "These values are gathered from the members' own records, and the series may have further members that aren't given here. A pair of members is compared in the methods that have both. The methods disagree on it if two put it in opposite orders, each by more than any stated margin, and it's otherwise too close to tell if one is within that margin. Signs are counted likewise. A percentage is null where the mean size is within the margin. Agreement between methods doesn't show that they're right.", "quantities": [{"quantity": "free electrons for each dopant, with holes negative", "methods_and_checks": ["Plane-wave PAW calculations in VASP 6.6.1 (our patched build) of ordered supercells with the undoped lattice, on r²SCAN's structures (with rVV10 in a layered host), with no spin–orbit coupling. Our own script unfolds their bands onto the host's."], "members": [{"member": "Al", "HSE06": 1.0, "r²SCAN": 1.0, "TASK": 1.0, "LAK": 1.0}, {"member": "Si", "HSE06": 2.0, "r²SCAN": 2.0, "TASK": 2.0, "LAK": 2.0}, {"member": "Ga", "HSE06": 1.0, "r²SCAN": 1.0, "TASK": 1.0, "LAK": 1.0}, {"member": "Ge", "note": "Another site or form lies close, and the other methods might prefer it. In HSE06, r²SCAN, TASK and LAK a band edge isn't well defined.", "HSE06": 0.0, "r²SCAN": 0.0, "TASK": 0.0, "LAK": 0.0}, {"member": "Zr", "note": "In HSE06, r²SCAN, TASK and LAK a band edge isn't well defined.", "HSE06": 0.0, "r²SCAN": 0.0, "TASK": 0.0, "LAK": 0.0}, {"member": "Nb", "note": "In HSE06, r²SCAN, TASK and LAK it has a moment.", "HSE06": 1.0, "r²SCAN": 1.0, "TASK": 1.0, "LAK": 1.0}, {"member": "Mo", "note": "It lowers its site's symmetry to the point group 1. Another site or form lies close, and the other methods might prefer it. In HSE06, r²SCAN, TASK and LAK it has a moment. In r²SCAN its own states pin the Fermi level, so its carriers are a rough estimate, which is very sensitive to its bonds and the k-mesh. In LAK its carriers are neither clearly free nor clearly bound. In HSE06, TASK and LAK a band edge isn't well defined.", "HSE06": 0.0, "r²SCAN": 0.13, "TASK": 0.0}, {"member": "In", "note": "In TASK it mixes so much with the band that its mass is rough.", "HSE06": 1.0, "r²SCAN": 1.0, "TASK": 1.0, "LAK": 1.0}, {"member": "Sn", "note": "In HSE06, r²SCAN, TASK and LAK a band edge isn't well defined.", "HSE06": 0.0, "r²SCAN": 0.0, "TASK": 0.0, "LAK": 0.0}, {"member": "Sb", "note": "Another site or form lies close, and the other methods might prefer it. In TASK its free carriers couldn't be counted reliably. In HSE06, r²SCAN and LAK its effect on the Fermi level is uncertain. In TASK a band edge isn't well defined. In HSE06, r²SCAN and LAK it mixes so much with the band that its mass is rough.", "HSE06": 1.0, "r²SCAN": 1.0, "LAK": 1.0}, {"member": "Ce", "note": "In HSE06, r²SCAN, TASK and LAK it has a moment. In TASK it mixes so much with the band that its mass is rough.", "HSE06": 1.0, "r²SCAN": 1.0, "TASK": 1.0, "LAK": 1.0}, {"member": "Hf", "note": "In HSE06, r²SCAN, TASK and LAK a band edge isn't well defined.", "HSE06": 0.0, "r²SCAN": 0.0, "TASK": 0.0, "LAK": 0.0}, {"member": "Ta", "note": "Another site or form lies close, and the other methods might prefer it. In HSE06, r²SCAN and LAK its carriers are neither clearly free nor clearly bound. In TASK its free carriers couldn't be counted reliably. In HSE06, r²SCAN, TASK and LAK a band edge isn't well defined."}, {"member": "W", "note": "It lowers its site's symmetry to the point group 1. Another site or form lies close, and the other methods might prefer it. In HSE06, r²SCAN, TASK and LAK it has a moment. In HSE06, r²SCAN, TASK and LAK a band edge isn't well defined.", "HSE06": 0.0, "r²SCAN": 0.0, "TASK": 0.0, "LAK": 0.0}], "agreement": {"margin": 0.15, "all methods": {"on_each_member's_sign": {"agree": 7, "disagree": 0, "too_close_to_tell": 6}, "on_each_pair's_order": {"agree": 48, "disagree": 0, "too_close_to_tell": 30}}, "r²SCAN against HSE06": {"on_each_member's_sign": {"agree": 7, "disagree": 0, "too_close_to_tell": 6}, "on_each_pair's_order": {"agree": 48, "disagree": 0, "too_close_to_tell": 30}, "mean_difference": 0.01, "mean_absolute_difference_as_percent_of_the_mean_size": 1.6, "mean_absolute_difference_in_changes_between_members_as_percent_of_their_mean_size": 2.9}, "TASK against HSE06": {"on_each_member's_sign": {"agree": 6, "disagree": 0, "too_close_to_tell": 6}, "on_each_pair's_order": {"agree": 41, "disagree": 0, "too_close_to_tell": 25}, "mean_difference": 0.0, "mean_absolute_difference_as_percent_of_the_mean_size": 0.0, "mean_absolute_difference_in_changes_between_members_as_percent_of_their_mean_size": 0.0}, "LAK against HSE06": {"on_each_member's_sign": {"agree": 7, "disagree": 0, "too_close_to_tell": 5}, "on_each_pair's_order": {"agree": 41, "disagree": 0, "too_close_to_tell": 25}, "mean_difference": 0.0, "mean_absolute_difference_as_percent_of_the_mean_size": 0.0, "mean_absolute_difference_in_changes_between_members_as_percent_of_their_mean_size": 0.0}}}, {"quantity": "the change in the gap between the host's band edges, at the undoped lattice, in eV", "methods_and_checks": ["Plane-wave PAW calculations in VASP 6.6.1 (our patched build) of ordered supercells with the undoped lattice, on r²SCAN's structures (with rVV10 in a layered host), with no spin–orbit coupling. Our own script unfolds their bands onto the host's. None of these functionals has the carriers' dynamical screening, which narrows a real doped crystal's gap, and only the hybrid has part of their exchange. The gap's narrowing by carriers missed our check: for Si in β-Ga₂O₃ and Zn in GaAs, HSE06 gave only about 12% of that inferred from measurements, and the meta-GGAs about 5%. For 11 isovalent dopants in tetrahedral hosts and In₂O₃, HSE06's change of gap, with the lattice free, always had the measured sign, and a median error of 0.02 eV, or 18% (15 to 34% in the meta-GGAs). It missed our check on the differences between one host's dopants. The array's shape matters. For 147 dopants in two shapes of cell, scaled to one concentration, r²SCAN's change of gap differed by a median of 0.012 eV (28% of it), and for one in ten by over 0.04 eV, or more than its own size. The edges are the host's own, at Γ and at Γ, and each is the mean of any states that the dopant splits, at one k-point of the cell. Its own states, a split-off one or another valley may lie further into the gap."], "members": [{"member": "Al", "HSE06": -0.156, "r²SCAN": -0.02, "TASK": -0.073, "LAK": -0.009}, {"member": "Si", "HSE06": -0.356, "r²SCAN": -0.123, "TASK": -0.236, "LAK": -0.107}, {"member": "Ga", "HSE06": -0.213, "r²SCAN": -0.081, "TASK": -0.147, "LAK": -0.07}, {"member": "Ge", "note": "Another site or form lies close, and the other methods might prefer it. In HSE06, r²SCAN, TASK and LAK a band edge isn't well defined."}, {"member": "Zr", "note": "In HSE06, r²SCAN, TASK and LAK a band edge isn't well defined."}, {"member": "Nb", "note": "In HSE06, r²SCAN, TASK and LAK it has a moment.", "HSE06": -0.105, "r²SCAN": 0.028, "TASK": -0.045, "LAK": 0.045}, {"member": "Mo", "note": "It lowers its site's symmetry to the point group 1. Another site or form lies close, and the other methods might prefer it. In HSE06, r²SCAN, TASK and LAK it has a moment. In r²SCAN its own states pin the Fermi level, so its carriers are a rough estimate, which is very sensitive to its bonds and the k-mesh. In LAK its carriers are neither clearly free nor clearly bound. In HSE06, TASK and LAK a band edge isn't well defined.", "r²SCAN": -0.108}, {"member": "In", "note": "In TASK it mixes so much with the band that its mass is rough.", "HSE06": -0.329, "r²SCAN": -0.19, "TASK": -0.297, "LAK": -0.179}, {"member": "Sn", "note": "In HSE06, r²SCAN, TASK and LAK a band edge isn't well defined."}, {"member": "Sb", "note": "Another site or form lies close, and the other methods might prefer it. In TASK its free carriers couldn't be counted reliably. In HSE06, r²SCAN and LAK its effect on the Fermi level is uncertain. In TASK a band edge isn't well defined. In HSE06, r²SCAN and LAK it mixes so much with the band that its mass is rough.", "HSE06": 0.225, "r²SCAN": 0.363, "LAK": 0.367}, {"member": "Ce", "note": "In HSE06, r²SCAN, TASK and LAK it has a moment. In TASK it mixes so much with the band that its mass is rough.", "HSE06": -0.063, "r²SCAN": 0.068, "TASK": 0.008, "LAK": 0.085}, {"member": "Hf", "note": "In HSE06, r²SCAN, TASK and LAK a band edge isn't well defined."}, {"member": "Ta", "note": "Another site or form lies close, and the other methods might prefer it. In HSE06, r²SCAN and LAK its carriers are neither clearly free nor clearly bound. In TASK its free carriers couldn't be counted reliably. In HSE06, r²SCAN, TASK and LAK a band edge isn't well defined."}, {"member": "W", "note": "It lowers its site's symmetry to the point group 1. Another site or form lies close, and the other methods might prefer it. In HSE06, r²SCAN, TASK and LAK it has a moment. In HSE06, r²SCAN, TASK and LAK a band edge isn't well defined."}], "agreement": {"margin": 0.01, "all methods": {"on_each_member's_sign": {"agree": 4, "disagree": 2, "too_close_to_tell": 1}, "on_each_pair's_order": {"agree": 20, "disagree": 1}}, "HSE06 against r²SCAN": {"on_each_member's_sign": {"agree": 5, "disagree": 2}, "on_each_pair's_order": {"agree": 20, "disagree": 1}, "mean_difference": -0.149, "mean_absolute_difference_as_percent_of_the_mean_size": 119.4, "mean_absolute_difference_in_changes_between_members_as_percent_of_their_mean_size": 15.1}, "LAK against r²SCAN": {"on_each_member's_sign": {"agree": 6, "disagree": 0, "too_close_to_tell": 1}, "on_each_pair's_order": {"agree": 21, "disagree": 0}, "mean_difference": 0.0124, "mean_absolute_difference_as_percent_of_the_mean_size": 10.0, "mean_absolute_difference_in_changes_between_members_as_percent_of_their_mean_size": 2.6}, "TASK against r²SCAN": {"on_each_member's_sign": {"agree": 4, "disagree": 1, "too_close_to_tell": 1}, "on_each_pair's_order": {"agree": 15, "disagree": 0}, "mean_difference": -0.0787, "mean_absolute_difference_as_percent_of_the_mean_size": 92.5, "mean_absolute_difference_in_changes_between_members_as_percent_of_their_mean_size": 24.8}}}, {"quantity": "the change in the gap once the lattice is free, in eV", "methods_and_checks": ["Plane-wave PAW calculations in VASP 6.6.1 (our patched build) of ordered supercells with the undoped lattice, on r²SCAN's structures (with rVV10 in a layered host), with no spin–orbit coupling. Our own script unfolds their bands onto the host's. None of these functionals has the carriers' dynamical screening, which narrows a real doped crystal's gap, and only the hybrid has part of their exchange. The gap's narrowing by carriers missed our check: for Si in β-Ga₂O₃ and Zn in GaAs, HSE06 gave only about 12% of that inferred from measurements, and the meta-GGAs about 5%. For 11 isovalent dopants in tetrahedral hosts and In₂O₃, HSE06's change of gap, with the lattice free, always had the measured sign, and a median error of 0.02 eV, or 18% (15 to 34% in the meta-GGAs). It missed our check on the differences between one host's dopants. The array's shape matters. For 147 dopants in two shapes of cell, scaled to one concentration, r²SCAN's change of gap differed by a median of 0.012 eV (28% of it), and for one in ten by over 0.04 eV, or more than its own size. The edges are the host's own, at Γ and at Γ, and each is the mean of any states that the dopant splits, at one k-point of the cell. Its own states, a split-off one or another valley may lie further into the gap. To that is added the undoped host's change of gap, in r²SCAN, under the strain that would free the doped cell."], "members": [{"member": "Al", "HSE06": -0.159, "r²SCAN": -0.022, "TASK": -0.075, "LAK": -0.011}, {"member": "Si", "HSE06": -0.378, "r²SCAN": -0.145, "TASK": -0.258, "LAK": -0.129}, {"member": "Ga", "HSE06": -0.229, "r²SCAN": -0.097, "TASK": -0.163, "LAK": -0.086}, {"member": "Ge", "note": "Another site or form lies close, and the other methods might prefer it. In HSE06, r²SCAN, TASK and LAK a band edge isn't well defined."}, {"member": "Zr", "note": "In HSE06, r²SCAN, TASK and LAK a band edge isn't well defined."}, {"member": "Nb", "note": "In HSE06, r²SCAN, TASK and LAK it has a moment.", "HSE06": -0.13, "r²SCAN": 0.003, "TASK": -0.07, "LAK": 0.02}, {"member": "Mo", "note": "It lowers its site's symmetry to the point group 1. Another site or form lies close, and the other methods might prefer it. In HSE06, r²SCAN, TASK and LAK it has a moment. In r²SCAN its own states pin the Fermi level, so its carriers are a rough estimate, which is very sensitive to its bonds and the k-mesh. In LAK its carriers are neither clearly free nor clearly bound. In HSE06, TASK and LAK a band edge isn't well defined.", "r²SCAN": -0.136}, {"member": "In", "note": "In TASK it mixes so much with the band that its mass is rough.", "HSE06": -0.374, "r²SCAN": -0.236, "TASK": -0.343, "LAK": -0.224}, {"member": "Sn", "note": "In HSE06, r²SCAN, TASK and LAK a band edge isn't well defined."}, {"member": "Sb", "note": "Another site or form lies close, and the other methods might prefer it. In TASK its free carriers couldn't be counted reliably. In HSE06, r²SCAN and LAK its effect on the Fermi level is uncertain. In TASK a band edge isn't well defined. In HSE06, r²SCAN and LAK it mixes so much with the band that its mass is rough.", "HSE06": 0.159, "r²SCAN": 0.297, "LAK": 0.301}, {"member": "Ce", "note": "In HSE06, r²SCAN, TASK and LAK it has a moment. In TASK it mixes so much with the band that its mass is rough.", "HSE06": -0.139, "r²SCAN": -0.008, "TASK": -0.069, "LAK": 0.008}, {"member": "Hf", "note": "In HSE06, r²SCAN, TASK and LAK a band edge isn't well defined."}, {"member": "Ta", "note": "Another site or form lies close, and the other methods might prefer it. In HSE06, r²SCAN and LAK its carriers are neither clearly free nor clearly bound. In TASK its free carriers couldn't be counted reliably. In HSE06, r²SCAN, TASK and LAK a band edge isn't well defined."}, {"member": "W", "note": "It lowers its site's symmetry to the point group 1. Another site or form lies close, and the other methods might prefer it. In HSE06, r²SCAN, TASK and LAK it has a moment. In HSE06, r²SCAN, TASK and LAK a band edge isn't well defined."}], "agreement": {"margin": 0.01, "all methods": {"on_each_member's_sign": {"agree": 5, "disagree": 1, "too_close_to_tell": 1}, "on_each_pair's_order": {"agree": 17, "disagree": 0, "too_close_to_tell": 4}}, "HSE06 against r²SCAN": {"on_each_member's_sign": {"agree": 5, "disagree": 0, "too_close_to_tell": 2}, "on_each_pair's_order": {"agree": 19, "disagree": 0, "too_close_to_tell": 2}, "mean_difference": -0.149, "mean_absolute_difference_as_percent_of_the_mean_size": 129.0, "mean_absolute_difference_in_changes_between_members_as_percent_of_their_mean_size": 16.3}, "LAK against r²SCAN": {"on_each_member's_sign": {"agree": 5, "disagree": 0, "too_close_to_tell": 2}, "on_each_pair's_order": {"agree": 21, "disagree": 0}, "mean_difference": 0.0124, "mean_absolute_difference_as_percent_of_the_mean_size": 10.8, "mean_absolute_difference_in_changes_between_members_as_percent_of_their_mean_size": 2.7}, "TASK against r²SCAN": {"on_each_member's_sign": {"agree": 4, "disagree": 0, "too_close_to_tell": 2}, "on_each_pair's_order": {"agree": 12, "disagree": 0, "too_close_to_tell": 3}, "mean_difference": -0.0788, "mean_absolute_difference_as_percent_of_the_mean_size": 92.6, "mean_absolute_difference_in_changes_between_members_as_percent_of_their_mean_size": 26.5}}}, {"quantity": "the Fermi level's depth into the conduction band, in eV", "methods_and_checks": ["Plane-wave PAW calculations in VASP 6.6.1 (our patched build) of ordered supercells with the undoped lattice, on r²SCAN's structures (with rVV10 in a layered host), with no spin–orbit coupling. Our own script unfolds their bands onto the host's. The rise of the absorption edge, or of the Fermi level over the valence edge, missed our check: for 10 donors in oxides and GaN, HSE06's was always above the measured one, by a median of 0.24 eV, or 82%, and the meta-GGAs' by 0.23 to 0.29 eV. It had the right order in 39 of the 41 pairs of one lab's samples that differ by over 0.05 eV. Between two shapes of cell, for 120 donors and acceptors in r²SCAN, the dopant's effect on the Fermi level differed by a median of 0.006 eV (2% of its depth), and for one in ten by over 0.04 eV (9%). Its effect on the mass differed by under 4% of the mass for nine in ten."], "members": [{"member": "Al", "HSE06": 1.135, "r²SCAN": 1.091, "TASK": 1.021, "LAK": 1.077}, {"member": "Si", "HSE06": 1.655, "r²SCAN": 1.542, "TASK": 1.473, "LAK": 1.528}, {"member": "Ga", "HSE06": 1.138, "r²SCAN": 1.096, "TASK": 1.023, "LAK": 1.081}, {"member": "Nb", "note": "In HSE06, r²SCAN, TASK and LAK it has a moment.", "HSE06": 1.089, "r²SCAN": 1.046, "TASK": 0.957, "LAK": 1.033}, {"member": "Mo", "note": "It lowers its site's symmetry to the point group 1. Another site or form lies close, and the other methods might prefer it. In HSE06, r²SCAN, TASK and LAK it has a moment. In r²SCAN its own states pin the Fermi level, so its carriers are a rough estimate, which is very sensitive to its bonds and the k-mesh. In LAK its carriers are neither clearly free nor clearly bound. In HSE06, TASK and LAK a band edge isn't well defined.", "r²SCAN": 0.409}, {"member": "In", "note": "In TASK it mixes so much with the band that its mass is rough.", "HSE06": 1.033, "r²SCAN": 1.003, "TASK": 0.873, "LAK": 0.989}, {"member": "Sb", "note": "Another site or form lies close, and the other methods might prefer it. In TASK its free carriers couldn't be counted reliably. In HSE06, r²SCAN and LAK its effect on the Fermi level is uncertain. In TASK a band edge isn't well defined. In HSE06, r²SCAN and LAK it mixes so much with the band that its mass is rough.", "HSE06": 0.724, "r²SCAN": 0.682, "LAK": 0.678}, {"member": "Ce", "note": "In HSE06, r²SCAN, TASK and LAK it has a moment. In TASK it mixes so much with the band that its mass is rough.", "HSE06": 1.097, "r²SCAN": 1.032, "TASK": 0.935, "LAK": 1.016}], "agreement": {"margin": 0.03, "all methods": {"on_each_member's_sign": {"agree": 7, "disagree": 0}, "on_each_pair's_order": {"agree": 18, "disagree": 0, "too_close_to_tell": 3}}, "HSE06 against r²SCAN": {"on_each_member's_sign": {"agree": 7, "disagree": 0}, "on_each_pair's_order": {"agree": 18, "disagree": 0, "too_close_to_tell": 3}, "mean_difference": 0.0541, "mean_absolute_difference_as_percent_of_the_mean_size": 5.1, "mean_absolute_difference_in_changes_between_members_as_percent_of_their_mean_size": 10.5}, "LAK against r²SCAN": {"on_each_member's_sign": {"agree": 7, "disagree": 0}, "on_each_pair's_order": {"agree": 18, "disagree": 0, "too_close_to_tell": 3}, "mean_difference": -0.0129, "mean_absolute_difference_as_percent_of_the_mean_size": 1.2, "mean_absolute_difference_in_changes_between_members_as_percent_of_their_mean_size": 1.4}, "TASK against r²SCAN": {"on_each_member's_sign": {"agree": 6, "disagree": 0}, "on_each_pair's_order": {"agree": 12, "disagree": 0, "too_close_to_tell": 3}, "mean_difference": -0.088, "mean_absolute_difference_as_percent_of_the_mean_size": 7.8, "mean_absolute_difference_in_changes_between_members_as_percent_of_their_mean_size": 13.7}}}, {"quantity": "the electrons' optical mass, in free electron masses", "methods_and_checks": ["Plane-wave PAW calculations in VASP 6.6.1 (our patched build) of ordered supercells with the undoped lattice, on r²SCAN's structures (with rVV10 in a layered host), with no spin–orbit coupling. Our own script unfolds their bands onto the host's. The masses missed our check against measured plasma energies: for 10 pairs of host and dopant, HSE06's median error was 32%, and the meta-GGAs' 19 to 34%. In HSE06, Mo in In₂O₃ got no mass, and counts as a miss. P in Ge was within 1%, Sn in In₂O₃ about 10% too light, C in GaAs 45% too heavy, and Nb in SrTiO₃ 65% too light. Two labs' masses for Al in ZnO themselves differ by a factor of 1.8. Between two shapes of cell, for 120 donors and acceptors in r²SCAN, the dopant's effect on the Fermi level differed by a median of 0.006 eV (2% of its depth), and for one in ten by over 0.04 eV (9%). Its effect on the mass differed by under 4% of the mass for nine in ten."], "members": [{"member": "Al", "HSE06": 0.475, "r²SCAN": 0.506, "TASK": 0.514, "LAK": 0.506}, {"member": "Si", "HSE06": 0.556, "r²SCAN": 0.609, "TASK": 0.605, "LAK": 0.606}, {"member": "Ga", "HSE06": 0.473, "r²SCAN": 0.504, "TASK": 0.512, "LAK": 0.504}, {"member": "Nb", "note": "In HSE06, r²SCAN, TASK and LAK it has a moment.", "HSE06": 0.49, "r²SCAN": 0.523, "TASK": 0.548, "LAK": 0.523}, {"member": "Mo", "note": "It lowers its site's symmetry to the point group 1. Another site or form lies close, and the other methods might prefer it. In HSE06, r²SCAN, TASK and LAK it has a moment. In r²SCAN its own states pin the Fermi level, so its carriers are a rough estimate, which is very sensitive to its bonds and the k-mesh. In LAK its carriers are neither clearly free nor clearly bound. In HSE06, TASK and LAK a band edge isn't well defined."}, {"member": "In", "note": "In TASK it mixes so much with the band that its mass is rough.", "HSE06": 0.484, "r²SCAN": 0.52, "TASK": 0.536, "LAK": 0.519}, {"member": "Sb", "note": "Another site or form lies close, and the other methods might prefer it. In TASK its free carriers couldn't be counted reliably. In HSE06, r²SCAN and LAK its effect on the Fermi level is uncertain. In TASK a band edge isn't well defined. In HSE06, r²SCAN and LAK it mixes so much with the band that its mass is rough.", "HSE06": 0.618, "r²SCAN": 0.654, "LAK": 0.653}, {"member": "Ce", "note": "In HSE06, r²SCAN, TASK and LAK it has a moment. In TASK it mixes so much with the band that its mass is rough.", "HSE06": 0.486, "r²SCAN": 0.548, "TASK": 0.621, "LAK": 0.552}], "agreement": {"margin": 0.05, "all methods": {"on_each_member's_sign": {"agree": 7, "disagree": 0}, "on_each_pair's_order": {"agree": 9, "disagree": 0, "too_close_to_tell": 12}}, "r²SCAN against HSE06": {"on_each_member's_sign": {"agree": 7, "disagree": 0}, "on_each_pair's_order": {"agree": 10, "disagree": 0, "too_close_to_tell": 11}, "mean_difference": 0.0403, "mean_absolute_difference_as_percent_of_the_mean_size": 7.9, "mean_absolute_difference_in_changes_between_members_as_percent_of_their_mean_size": 23.2}, "LAK against HSE06": {"on_each_member's_sign": {"agree": 7, "disagree": 0}, "on_each_pair's_order": {"agree": 10, "disagree": 0, "too_close_to_tell": 11}, "mean_difference": 0.0401, "mean_absolute_difference_as_percent_of_the_mean_size": 7.8, "mean_absolute_difference_in_changes_between_members_as_percent_of_their_mean_size": 24.0}, "TASK against HSE06": {"on_each_member's_sign": {"agree": 6, "disagree": 0}, "on_each_pair's_order": {"agree": 4, "disagree": 0, "too_close_to_tell": 11}, "mean_difference": 0.062, "mean_absolute_difference_as_percent_of_the_mean_size": 12.6, "mean_absolute_difference_in_changes_between_members_as_percent_of_their_mean_size": null}}}, {"quantity": "the electrons' optical mass over that of the undoped host's rigid bands with as many, less one, in %", "methods_and_checks": ["Plane-wave PAW calculations in VASP 6.6.1 (our patched build) of ordered supercells with the undoped lattice, on r²SCAN's structures (with rVV10 in a layered host), with no spin–orbit coupling. Our own script unfolds their bands onto the host's. Between two shapes of cell, for 120 donors and acceptors in r²SCAN, the dopant's effect on the Fermi level differed by a median of 0.006 eV (2% of its depth), and for one in ten by over 0.04 eV (9%). Its effect on the mass differed by under 4% of the mass for nine in ten."], "members": [{"member": "Al", "HSE06": -3.0, "r²SCAN": 0.0, "TASK": 0.0, "LAK": 0.0}, {"member": "Si", "HSE06": -3.0, "r²SCAN": 1.0, "TASK": 1.0, "LAK": 2.0}, {"member": "Ga", "HSE06": -3.0, "r²SCAN": 0.0, "TASK": -1.0, "LAK": 0.0}, {"member": "Nb", "note": "In HSE06, r²SCAN, TASK and LAK it has a moment.", "HSE06": 1.0, "r²SCAN": 3.0, "TASK": 6.0, "LAK": 4.0}, {"member": "Mo", "note": "It lowers its site's symmetry to the point group 1. Another site or form lies close, and the other methods might prefer it. In HSE06, r²SCAN, TASK and LAK it has a moment. In r²SCAN its own states pin the Fermi level, so its carriers are a rough estimate, which is very sensitive to its bonds and the k-mesh. In LAK its carriers are neither clearly free nor clearly bound. In HSE06, TASK and LAK a band edge isn't well defined."}, {"member": "In", "note": "In TASK it mixes so much with the band that its mass is rough.", "HSE06": -1.0, "r²SCAN": 3.0, "TASK": 4.0, "LAK": 3.0}, {"member": "Sb", "note": "Another site or form lies close, and the other methods might prefer it. In TASK its free carriers couldn't be counted reliably. In HSE06, r²SCAN and LAK its effect on the Fermi level is uncertain. In TASK a band edge isn't well defined. In HSE06, r²SCAN and LAK it mixes so much with the band that its mass is rough.", "HSE06": 27.0, "r²SCAN": 29.0, "LAK": 29.0}, {"member": "Ce", "note": "In HSE06, r²SCAN, TASK and LAK it has a moment. In TASK it mixes so much with the band that its mass is rough.", "HSE06": 0.0, "r²SCAN": 8.0, "TASK": 21.0, "LAK": 9.0}], "agreement": {"margin": 8.0, "all methods": {"on_each_member's_sign": {"agree": 1, "disagree": 0, "too_close_to_tell": 6}, "on_each_pair's_order": {"agree": 6, "disagree": 0, "too_close_to_tell": 15}}, "r²SCAN against HSE06": {"on_each_member's_sign": {"agree": 1, "disagree": 0, "too_close_to_tell": 6}, "on_each_pair's_order": {"agree": 6, "disagree": 0, "too_close_to_tell": 15}, "mean_difference": 3.71, "mean_absolute_difference_as_percent_of_the_mean_size": null, "mean_absolute_difference_in_changes_between_members_as_percent_of_their_mean_size": 22.8}, "LAK against HSE06": {"on_each_member's_sign": {"agree": 1, "disagree": 0, "too_close_to_tell": 6}, "on_each_pair's_order": {"agree": 6, "disagree": 0, "too_close_to_tell": 15}, "mean_difference": 4.14, "mean_absolute_difference_as_percent_of_the_mean_size": null, "mean_absolute_difference_in_changes_between_members_as_percent_of_their_mean_size": 25.7}, "TASK against HSE06": {"on_each_member's_sign": {"agree": 0, "disagree": 0, "too_close_to_tell": 6}, "on_each_pair's_order": {"agree": 0, "disagree": 0, "too_close_to_tell": 15}, "mean_difference": 6.67, "mean_absolute_difference_as_percent_of_the_mean_size": null, "mean_absolute_difference_in_changes_between_members_as_percent_of_their_mean_size": null}}}, {"quantity": "the rise of the vertical absorption edge with electrons, at the undoped lattice, in eV", "methods_and_checks": ["Plane-wave PAW calculations in VASP 6.6.1 (our patched build) of ordered supercells with the undoped lattice, on r²SCAN's structures (with rVV10 in a layered host), with no spin–orbit coupling. Our own script unfolds their bands onto the host's. None of these functionals has the carriers' dynamical screening, which narrows a real doped crystal's gap, and only the hybrid has part of their exchange. The rise of the absorption edge, or of the Fermi level over the valence edge, missed our check: for 10 donors in oxides and GaN, HSE06's was always above the measured one, by a median of 0.24 eV, or 82%, and the meta-GGAs' by 0.23 to 0.29 eV. It had the right order in 39 of the 41 pairs of one lab's samples that differ by over 0.05 eV."], "members": [{"member": "Al", "HSE06": 0.992, "r²SCAN": 1.081, "TASK": 0.956, "LAK": 1.076}, {"member": "Si", "HSE06": 1.319, "r²SCAN": 1.435, "TASK": 1.25, "LAK": 1.434}, {"member": "Ga", "HSE06": 0.938, "r²SCAN": 1.025, "TASK": 0.883, "LAK": 1.019}, {"member": "Nb", "note": "In HSE06, r²SCAN, TASK and LAK it has a moment.", "HSE06": 0.995, "r²SCAN": 1.082, "TASK": 0.918, "LAK": 1.084}, {"member": "Mo", "note": "It lowers its site's symmetry to the point group 1. Another site or form lies close, and the other methods might prefer it. In HSE06, r²SCAN, TASK and LAK it has a moment. In r²SCAN its own states pin the Fermi level, so its carriers are a rough estimate, which is very sensitive to its bonds and the k-mesh. In LAK its carriers are neither clearly free nor clearly bound. In HSE06, TASK and LAK a band edge isn't well defined.", "r²SCAN": 0.295}, {"member": "In", "note": "In TASK it mixes so much with the band that its mass is rough.", "HSE06": 0.717, "r²SCAN": 0.823, "TASK": 0.584, "LAK": 0.819}, {"member": "Sb", "note": "Another site or form lies close, and the other methods might prefer it. In TASK its free carriers couldn't be counted reliably. In HSE06, r²SCAN and LAK its effect on the Fermi level is uncertain. In TASK a band edge isn't well defined. In HSE06, r²SCAN and LAK it mixes so much with the band that its mass is rough.", "HSE06": 0.962, "r²SCAN": 1.055, "LAK": 1.053}, {"member": "Ce", "note": "In HSE06, r²SCAN, TASK and LAK it has a moment. In TASK it mixes so much with the band that its mass is rough.", "HSE06": 1.046, "r²SCAN": 1.111, "TASK": 0.95, "LAK": 1.109}], "agreement": {"margin": 0.03, "all methods": {"on_each_member's_sign": {"agree": 7, "disagree": 0}, "on_each_pair's_order": {"agree": 15, "disagree": 0, "too_close_to_tell": 6}}, "HSE06 against r²SCAN": {"on_each_member's_sign": {"agree": 7, "disagree": 0}, "on_each_pair's_order": {"agree": 15, "disagree": 0, "too_close_to_tell": 6}, "mean_difference": -0.0919, "mean_absolute_difference_as_percent_of_the_mean_size": 8.4, "mean_absolute_difference_in_changes_between_members_as_percent_of_their_mean_size": 9.7}, "LAK against r²SCAN": {"on_each_member's_sign": {"agree": 7, "disagree": 0}, "on_each_pair's_order": {"agree": 15, "disagree": 0, "too_close_to_tell": 6}, "mean_difference": -0.00257, "mean_absolute_difference_as_percent_of_the_mean_size": 0.3, "mean_absolute_difference_in_changes_between_members_as_percent_of_their_mean_size": 1.7}, "TASK against r²SCAN": {"on_each_member's_sign": {"agree": 6, "disagree": 0}, "on_each_pair's_order": {"agree": 12, "disagree": 0, "too_close_to_tell": 3}, "mean_difference": -0.169, "mean_absolute_difference_as_percent_of_the_mean_size": 15.5, "mean_absolute_difference_in_changes_between_members_as_percent_of_their_mean_size": 21.2}}}, {"quantity": "the lattice's mean linear strain over the dopants' density, in Å³", "methods_and_checks": [{"for": ["Al", "Si", "Ga", "Ge", "Zr", "Nb", "In", "Sn", "Sb", "Ce", "Hf", "Ta", "W"], "about": "r²SCAN in VASP 6.6.1 (our patched build): the stress of an ordered supercell, relaxed at the undoped lattice, over the host's stiffness. Against measured lattices, for 17 dopants in Si, Ge, diamond, GaAs, GaSb and two oxides, the median error in the strain over the dopants' density was 0.25 Å³, or 9%, with every sign right, which passed our check. In those oxides, Nb's in SrTiO₃ was 1% too large, and Sn's in In₂O₃ 37% too small. It has no layered host."}, {"for": ["Mo"], "about": "r²SCAN in VASP 6.6.1 (our patched build): the stress of an ordered supercell, relaxed at the undoped lattice, over the host's stiffness. Against measured lattices, for 17 dopants in Si, Ge, diamond, GaAs, GaSb and two oxides, the median error in the strain over the dopants' density was 0.25 Å³, or 9%, with every sign right, which passed our check. In those oxides, Nb's in SrTiO₃ was 1% too large, and Sn's in In₂O₃ 37% too small. It has no layered host. "}], "members": [{"member": "Al", "r²SCAN": 0.12}, {"member": "Si", "r²SCAN": 1.83}, {"member": "Ga", "r²SCAN": 1.18}, {"member": "Ge", "note": "Another site or form lies close, and the other methods might prefer it. In HSE06, r²SCAN, TASK and LAK a band edge isn't well defined.", "r²SCAN": 1.68}, {"member": "Zr", "note": "In HSE06, r²SCAN, TASK and LAK a band edge isn't well defined.", "r²SCAN": 5.26}, {"member": "Nb", "note": "In HSE06, r²SCAN, TASK and LAK it has a moment.", "r²SCAN": 3.07}, {"member": "Mo", "note": "It lowers its site's symmetry to the point group 1. Another site or form lies close, and the other methods might prefer it. In HSE06, r²SCAN, TASK and LAK it has a moment. In r²SCAN its own states pin the Fermi level, so its carriers are a rough estimate, which is very sensitive to its bonds and the k-mesh. In LAK its carriers are neither clearly free nor clearly bound. In HSE06, TASK and LAK a band edge isn't well defined.", "r²SCAN": 2.23}, {"member": "In", "note": "In TASK it mixes so much with the band that its mass is rough.", "r²SCAN": 3.55}, {"member": "Sn", "note": "In HSE06, r²SCAN, TASK and LAK a band edge isn't well defined.", "r²SCAN": 3.56}, {"member": "Sb", "note": "Another site or form lies close, and the other methods might prefer it. In TASK its free carriers couldn't be counted reliably. In HSE06, r²SCAN and LAK its effect on the Fermi level is uncertain. In TASK a band edge isn't well defined. In HSE06, r²SCAN and LAK it mixes so much with the band that its mass is rough.", "r²SCAN": 4.58}, {"member": "Ce", "note": "In HSE06, r²SCAN, TASK and LAK it has a moment. In TASK it mixes so much with the band that its mass is rough.", "r²SCAN": 5.96}, {"member": "Hf", "note": "In HSE06, r²SCAN, TASK and LAK a band edge isn't well defined.", "r²SCAN": 4.96}, {"member": "Ta", "note": "Another site or form lies close, and the other methods might prefer it. In HSE06, r²SCAN and LAK its carriers are neither clearly free nor clearly bound. In TASK its free carriers couldn't be counted reliably. In HSE06, r²SCAN, TASK and LAK a band edge isn't well defined.", "r²SCAN": 6.18}, {"member": "W", "note": "It lowers its site's symmetry to the point group 1. Another site or form lies close, and the other methods might prefer it. In HSE06, r²SCAN, TASK and LAK it has a moment. In HSE06, r²SCAN, TASK and LAK a band edge isn't well defined.", "r²SCAN": 2.31}]}, {"quantity": "the scattering potential for electrons, in eV Å³", "methods_and_checks": ["Plane-wave PAW calculations in VASP 6.6.1 (our patched build) of ordered supercells with the undoped lattice, on r²SCAN's structures (with rVV10 in a layered host), with no spin–orbit coupling. Our own script unfolds their bands onto the host's. The array folds host states near the conduction edge onto each other, and the dopant's self-consistent potential mixes them. The scattering potential is the root-mean-square matrix element between those that first become nearly level, about 1.26 eV from the edge and 0.74 Å⁻¹ apart, times the cell's volume. Where a second band is nearly level at the same wavevector, the mean includes the element with it too, which may be zero by symmetry. In the Born approximation the rate of scattering between them goes as its square. It isn't a mobility, and says nothing of scattering between other states. It's left out where the dopant mixes them strongly with further levels. It hasn't been checked against measurements."], "members": [{"member": "Al", "HSE06": 15.0, "r²SCAN": 15.0, "TASK": 19.0, "LAK": 15.0}, {"member": "Si", "HSE06": 49.0, "r²SCAN": 34.0, "TASK": 43.0, "LAK": 35.0}, {"member": "Ga", "HSE06": 54.0, "r²SCAN": 48.0, "TASK": 58.0, "LAK": 49.0}, {"member": "Nb", "note": "In HSE06, r²SCAN, TASK and LAK it has a moment.", "HSE06": 50.0, "r²SCAN": 39.0, "TASK": 66.0, "LAK": 39.0}, {"member": "In", "note": "In TASK it mixes so much with the band that its mass is rough.", "HSE06": 190.0, "r²SCAN": 160.0, "TASK": 220.0, "LAK": 170.0}, {"member": "Sb", "note": "Another site or form lies close, and the other methods might prefer it. In TASK its free carriers couldn't be counted reliably. In HSE06, r²SCAN and LAK its effect on the Fermi level is uncertain. In TASK a band edge isn't well defined. In HSE06, r²SCAN and LAK it mixes so much with the band that its mass is rough.", "HSE06": 260.0, "r²SCAN": 240.0, "LAK": 250.0}, {"member": "Ce", "note": "In HSE06, r²SCAN, TASK and LAK it has a moment. In TASK it mixes so much with the band that its mass is rough.", "HSE06": 24.0, "r²SCAN": 36.0, "LAK": 41.0}], "agreement": {"margin": 10.0, "all methods": {"on_each_member's_sign": {"agree": 7, "disagree": 0}, "on_each_pair's_order": {"agree": 14, "disagree": 0, "too_close_to_tell": 7}}, "r²SCAN against HSE06": {"on_each_member's_sign": {"agree": 7, "disagree": 0}, "on_each_pair's_order": {"agree": 15, "disagree": 0, "too_close_to_tell": 6}, "mean_difference": -10.0, "mean_absolute_difference_as_percent_of_the_mean_size": 14.6, "mean_absolute_difference_in_changes_between_members_as_percent_of_their_mean_size": 16.3}, "LAK against HSE06": {"on_each_member's_sign": {"agree": 7, "disagree": 0}, "on_each_pair's_order": {"agree": 14, "disagree": 0, "too_close_to_tell": 7}, "mean_difference": -6.14, "mean_absolute_difference_as_percent_of_the_mean_size": 12.0, "mean_absolute_difference_in_changes_between_members_as_percent_of_their_mean_size": 13.5}, "TASK against HSE06": {"on_each_member's_sign": {"agree": 5, "disagree": 0}, "on_each_pair's_order": {"agree": 7, "disagree": 0, "too_close_to_tell": 3}, "mean_difference": 9.6, "mean_absolute_difference_as_percent_of_the_mean_size": 16.8, "mean_absolute_difference_in_changes_between_members_as_percent_of_their_mean_size": 23.7}}}, {"quantity": "the gap between the cell's own filled and empty bands, at the undoped lattice, in eV", "methods_and_checks": ["Plane-wave PAW calculations in VASP 6.6.1 (our patched build) of ordered supercells with the undoped lattice, on r²SCAN's structures (with rVV10 in a layered host), with no spin–orbit coupling. Our own script unfolds their bands onto the host's. It's over the k-points that were run, and counts the dopant's own bands. It's negative where they overlap, and isn't given where the carriers are clearly free or a band is partly filled."], "members": [{"member": "Ge", "note": "Another site or form lies close, and the other methods might prefer it. In HSE06, r²SCAN, TASK and LAK a band edge isn't well defined.", "HSE06": 2.288, "r²SCAN": 1.562, "TASK": 2.424, "LAK": 1.671}, {"member": "Zr", "note": "In HSE06, r²SCAN, TASK and LAK a band edge isn't well defined.", "HSE06": 1.178, "r²SCAN": 0.818, "TASK": 1.205, "LAK": 0.849}, {"member": "Nb", "note": "In HSE06, r²SCAN, TASK and LAK it has a moment."}, {"member": "Mo", "note": "It lowers its site's symmetry to the point group 1. Another site or form lies close, and the other methods might prefer it. In HSE06, r²SCAN, TASK and LAK it has a moment. In r²SCAN its own states pin the Fermi level, so its carriers are a rough estimate, which is very sensitive to its bonds and the k-mesh. In LAK its carriers are neither clearly free nor clearly bound. In HSE06, TASK and LAK a band edge isn't well defined.", "HSE06": 0.532, "TASK": 0.679, "LAK": 0.027}, {"member": "In", "note": "In TASK it mixes so much with the band that its mass is rough."}, {"member": "Sn", "note": "In HSE06, r²SCAN, TASK and LAK a band edge isn't well defined.", "HSE06": 2.26, "r²SCAN": 1.59, "TASK": 2.446, "LAK": 1.69}, {"member": "Sb", "note": "Another site or form lies close, and the other methods might prefer it. In TASK its free carriers couldn't be counted reliably. In HSE06, r²SCAN and LAK its effect on the Fermi level is uncertain. In TASK a band edge isn't well defined. In HSE06, r²SCAN and LAK it mixes so much with the band that its mass is rough."}, {"member": "Ce", "note": "In HSE06, r²SCAN, TASK and LAK it has a moment. In TASK it mixes so much with the band that its mass is rough."}, {"member": "Hf", "note": "In HSE06, r²SCAN, TASK and LAK a band edge isn't well defined.", "HSE06": 1.192, "r²SCAN": 0.828, "TASK": 1.219, "LAK": 0.861}, {"member": "Ta", "note": "Another site or form lies close, and the other methods might prefer it. In HSE06, r²SCAN and LAK its carriers are neither clearly free nor clearly bound. In TASK its free carriers couldn't be counted reliably. In HSE06, r²SCAN, TASK and LAK a band edge isn't well defined."}, {"member": "W", "note": "It lowers its site's symmetry to the point group 1. Another site or form lies close, and the other methods might prefer it. In HSE06, r²SCAN, TASK and LAK it has a moment. In HSE06, r²SCAN, TASK and LAK a band edge isn't well defined.", "HSE06": 1.555, "r²SCAN": 0.804, "TASK": 1.397, "LAK": 1.017}], "agreement": {"margin": 0.01, "all methods": {"on_each_member's_sign": {"agree": 6, "disagree": 0}, "on_each_pair's_order": {"agree": 11, "disagree": 3, "too_close_to_tell": 1}}, "TASK against HSE06": {"on_each_member's_sign": {"agree": 6, "disagree": 0}, "on_each_pair's_order": {"agree": 14, "disagree": 1}, "mean_difference": 0.0608, "mean_absolute_difference_as_percent_of_the_mean_size": 7.6, "mean_absolute_difference_in_changes_between_members_as_percent_of_their_mean_size": 17.7}, "LAK against HSE06": {"on_each_member's_sign": {"agree": 6, "disagree": 0}, "on_each_pair's_order": {"agree": 14, "disagree": 1}, "mean_difference": -0.482, "mean_absolute_difference_as_percent_of_the_mean_size": 32.1, "mean_absolute_difference_in_changes_between_members_as_percent_of_their_mean_size": 17.7}, "r²SCAN against HSE06": {"on_each_member's_sign": {"agree": 5, "disagree": 0}, "on_each_pair's_order": {"agree": 6, "disagree": 3, "too_close_to_tell": 1}, "mean_difference": -0.574, "mean_absolute_difference_as_percent_of_the_mean_size": 33.9, "mean_absolute_difference_in_changes_between_members_as_percent_of_their_mean_size": 34.8}}}]}